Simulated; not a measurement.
{"formula": "LaTeO4F", "space_group": "C2/m", "property": "refractive index and optical absorption", "method": {"name": "r²SCAN by independent particles, moved to HSE06's gap, without excitons, local fields, phonons or spin–orbit coupling", "program": "dft", "known_error": "In our tests on 54 crystals with direct gaps over 1.2 eV, it missed the refractive index measured below the gap by 3% on average, while Abbe numbers were about a quarter too high, and absorption near the edge was often only half the measured."}, "notes": ["If p, d or f levels of Te form a band edge, spin–orbit coupling mixes them, which can brighten a weak or forbidden transition, though not one that parity forbids, and can shrink the spread between polarisations. r²SCAN misplaces the f levels of La, so the transitions from or to them are unreliable.", "The remaining notes are on the crystal's structure and ground state.", "The gap in r²SCAN is typically 20 to 30% too narrow, by our tests."], "values": {"refractive_index_at_long_wavelengths": 1.7, "electronic_permittivity": 2.9, "refractive_index_at_589_nm": 1.73, "refractive_index_at_589_nm_by_polarisation": {"along b": 1.68, "at 32° from a": 1.74, "at 48° from c": 1.76}, "birefringence_at_long_wavelengths": 0.073, "birefringence_at_589_nm": 0.079, "abbe_number": 37, "onset_of_direct_absorption_at_1_per_μm_eV": 5.26, "onset_above_band_gap_eV": 0.21, "onset_of_direct_absorption_at_10_per_μm_eV": 5.55, "direct_absorption_at_589_nm_per_μm": 0, "efficiency_of_an_ideal_solar_cell_0.5_μm_thick_by_direct_absorption_percent": 0.0}, "structure": {"cell": {"a": 9.776, "b": 7.667, "c": 7.226, "beta": 105.98}, "sites": [["La", "4i", 0.2051, 0, 0.1199], ["Te", "4i", 0.3488, 0, 0.7151], ["O", "4i", 0.2364, 0, 0.4717], ["O", "4i", 0.4635, 0, 0.2659], ["O", "8j", 0.1945, 0.3205, 0.1439], ["F", "4i", 0.0234, 0, 0.8318]], "relaxed_in": "r²SCAN", "starting_structure": "a calculated one from the Alexandria database"}, "ground_state": {"method": "r²SCAN", "program": "dft", "energy_above_hull_meV_per_atom": 114, "magnetic_order": "none"}, "notes_on_the_results": {"notes": ["Every transition is moved up by 1.28 eV, which makes the least direct gap 5.05 eV, as in HSE06. That is also its band gap.", "The transition across r²SCAN's least direct gap, at Γ, is forbidden or nearly so: its Kane energy 2|p|²/m is under 0.01 eV. The first transition at that point whose mean Kane energy is 1 eV or more lies 0.19 eV higher.", "Some polarisation reaches 1 per μm at 5.24 eV, and at 5.41 eV all of them do, a spread of 0.17 eV. The first polarisation lies at 9° from c and the last nearly perpendicular to the bc plane, 90° apart.", "Up to 12 eV, the mean ε₂, smoothed by 0.1 eV, has peaks of 2.7 at 6.4 eV and 4.1 at 9.5 eV.", "The onsets share the error of HSE06's gap. In our tests on crystals other than halides to which it gave 4 to 6 eV, HSE06 missed 14 measured band gaps by 0.4 eV on average, nearly always too narrow, and 28 edges of absorption by as much, either way."]}, "run_times": {"this_property": ["HSE06 single point with band energies (14 atoms, 18 k-points, bands at 5 k-points): 12 s on 16 vCPUs (AMD EPYC).", "r²SCAN single point with independent-particle optics (14 atoms, 75 k-points, 134 bands, k·p interpolation between the k-points): 80 s on 4 vCPUs (AMD EPYC).", "r²SCAN single point with independent-particle optics (14 atoms, 75 k-points, 1 k-point for the optics, 52 empty bands): 27 s on 4 vCPUs (AMD EPYC).", "Together these used 10 vCPU-minutes."]}}